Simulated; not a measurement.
{"material": "amorphous Zr₀.₉Si₀.₁O₁.₂₂N₀.₅₂ on monolayer MoS₂", "family": "amorphous insulators on monolayer channels", "design": {"channel": "MoS2", "host": "Zr", "guest": "Si", "share": 0.1, "nitrogen": 0.3}, "what": "one cell of amorphous Zr₀.₉Si₀.₁O₁.₂₂N₀.₅₂", "formula": "Zr34N20O46Si4", "method": "Quenched from the melt with the learned potential PET-MAD, which also gave the vibrations, and relaxed with its cell in r²SCAN (our DFT code). The gap with vibrations is from one snapshot, so its difference from the gap at rest is noisy. A gap is at Γ. It passes over one filled level for every 20 anions, and up to as many empty ones that are spread over fewer than ten atoms. The optical permittivity is from r²SCAN in VASP.", "check_against_measurements": {"summary": "This method failed its check, against 20 barriers for holes by photoemission on MoS₂ and WS₂ of one or more layers. A change of insulator was 1.31 eV off (root mean square), where 0.5 was allowed and predicting no change gives 1.28. The values were 1.0 eV off, and the worst, one each of TiO₂ and ZnO, 2.5 eV. Three changes of channel on silica were 0.95 eV off, against 0.57. Six conduction edges by internal photoemission were from 0.4 eV too low to 1.4 eV too high. These figures are from before hydrogen was tethered to the anions in the melt. The channel's gap, which the barrier for electrons subtracts, is unchecked, as are the density, the permittivity and the bonds.", "properties": {}}, "caveats": ["By our own rule, a cell is partly crystallised if its cations' strongest Bragg peak is over half a perfect crystal's. Glassy ones have 0.15 to 0.4 of it, and some lie between.", "The hybrid's gaps of these glasses can miss those of real films by about 2 eV either way. Silica's is 9.9 eV against a measured 8.9 (Afanas'ev and Stesmans, 2000)."], "quench_ps": 14.4, "partly_crystallised": false, "density_g_cm3": 5.106, "optical_permittivity_zz": 5.24, "gap_ev": {"r2scan": 3.178, "hse06": 4.027, "dielectric_dependent_pbe0": 4.299, "dielectric_dependent_pbe0_with_vibrations": 4.118}, "cations": {"Si": {"anions_around": 4.0, "median_bond_angstrom": 1.691}, "Zr": {"anions_around": 6.265, "median_bond_angstrom": 2.151}}, "largest_force_left_ev_angstrom": 0.027, "structure_from_learned_potential": {"lattice_angstrom": [[11.145, 0.0, 0.0], [0.0, 11.145, 0.0], [0.0, 0.0, 11.145]], "sites_fractional": [["O", 0.158, 0.2891, 0.1358], ["O", 0.4388, 0.6954, 0.1624], ["O", 0.6531, 0.6795, 0.3538], ["O", 0.4491, 0.3086, 0.3317], ["N", 0.9901, 0.7172, 0.9116], ["O", 0.0835, 0.6719, 0.402], ["Zr", 0.4946, 0.0039, 0.1305], ["Zr", 0.9533, 0.703, 0.2582], ["Zr", 0.7489, 0.4302, 0.676], ["O", 0.8568, 0.6443, 0.4385], ["Zr", 0.2745, 0.3449, 0.0015], ["O", 0.9682, 0.2757, 0.3428], ["N", 0.9333, 0.8806, 0.2906], ["Zr", 0.9992, 0.5039, 0.4654], ["Zr", 0.0191, 0.051, 0.9274], ["O", 0.3446, 0.1642, 0.0735], ["Zr", 0.2124, 0.8735, 0.0753], ["O", 0.0853, 0.0039, 0.5113], ["N", 0.6164, 0.6289, 0.0029], ["O", 0.9837, 0.4856, 0.0418], ["Zr", 0.7215, 0.5062, 0.3708], ["Zr", 0.479, 0.5375, 0.6249], ["Zr", 0.2148, 0.1222, 0.2052], ["O", 0.773, 0.7973, 0.8753], ["N", 0.1426, 0.8017, 0.7041], ["N", 0.1155, 0.716, 0.158], ["Zr", 0.3786, 0.8572, 0.3707], ["O", 0.4585, 0.1737, 0.6227], ["O", 0.2655, 0.7199, 0.9632], ["N", 0.0788, 0.0193, 0.1319], ["Si", 0.6129, 0.9687, 0.4052], ["O", 0.0377, 0.2287, 0.9474], ["O", 0.6862, 0.3244, 0.3324], ["N", 0.8861, 0.12, 0.5028], ["Zr", 0.5253, 0.9907, 0.6749], ["N", 0.8256, 0.7022, 0.1111], ["Zr", 0.3521, 0.0846, 0.9002], ["N", 0.185, 0.9782, 0.9077], ["O", 0.5385, 0.0732, 0.9173], ["Si", 0.3364, 0.2378, 0.679], ["N", 0.3129, 0.9558, 0.2186], ["N", 0.317, 0.2525, 0.8302], ["O", 0.2977, 0.5951, 0.6385], ["Zr", 0.6908, 0.9725, 0.9082], ["Zr", 0.3623, 0.8155, 0.8344], ["Zr", 0.5544, 0.2702, 0.4821], ["Si", 0.9351, 0.975, 0.1682], ["N", 0.3543, 0.9815, 0.7386], ["O", 0.4381, 0.642, 0.8348], ["O", 0.4536, 0.3975, 0.0406], ["Zr", 0.9751, 0.7189, 0.7264], ["O", 0.8879, 0.3131, 0.7385], ["Zr", 0.63, 0.6789, 0.8211], ["Zr", 0.2021, 0.7165, 0.5394], ["N", 0.3293, 0.685, 0.3925], ["N", 0.5505, 0.8523, 0.8032], ["O", 0.3879, 0.9093, 0.9972], ["O", 0.2725, 0.8847, 0.5162], ["O", 0.8474, 0.0848, 0.2099], ["O", 0.8879, 0.5113, 0.2652], ["O", 0.0931, 0.3649, 0.555], ["O", 0.7843, 0.6279, 0.6892], ["Zr", 0.0059, 0.3749, 0.192], ["Zr", 0.1832, 0.4603, 0.6876], ["O", 0.6444, 0.4955, 0.1948], ["N", 0.0561, 0.582, 0.6291], ["O", 0.6899, 0.2608, 0.6301], ["Zr", 0.7998, 0.185, 0.3457], ["O", 0.5909, 0.4915, 0.7546], ["Zr", 0.8284, 0.1455, 0.6839], ["Zr", 0.1188, 0.6013, 0.9908], ["O", 0.8307, 0.3317, 0.1054], ["Zr", 0.6181, 0.7374, 0.1743], ["O", 0.7035, 0.018, 0.7191], ["O", 0.3509, 0.3756, 0.6233], ["O", 0.8395, 0.43, 0.51], ["O", 0.9972, 0.0507, 0.7407], ["Zr", 0.1725, 0.9776, 0.6768], ["O", 0.733, 0.8993, 0.4551], ["N", 0.5518, 0.9048, 0.2817], ["Zr", 0.0779, 0.193, 0.4877], ["N", 0.6352, 0.1152, 0.4201], ["Zr", 0.7762, 0.5223, 0.063], ["O", 0.7822, 0.4565, 0.8915], ["O", 0.8862, 0.8262, 0.6039], ["O", 0.1154, 0.4673, 0.314], ["O", 0.813, 0.1338, 0.8896], ["O", 0.5855, 0.1576, 0.155], ["Zr", 0.5474, 0.3244, 0.1894], ["Zr", 0.9249, 0.9397, 0.4677], ["Zr", 0.7288, 0.7307, 0.5342], ["Zr", 0.4282, 0.5892, 0.0164], ["O", 0.5098, 0.9236, 0.5056], ["Si", 0.8738, 0.7828, 0.9865], ["O", 0.2154, 0.1726, 0.6247], ["O", 0.5676, 0.6947, 0.6142], ["N", 0.2597, 0.5129, 0.0952], ["O", 0.6276, 0.8912, 0.0633], ["O", 0.2023, 0.1756, 0.3694], ["Zr", 0.2289, 0.6028, 0.2602], ["O", 0.1809, 0.4659, 0.869], ["Zr", 0.8766, 0.2999, 0.9279], ["N", 0.8879, 0.932, 0.0239], ["N", 0.5996, 0.459, 0.5133]]}, "structure_after_r2scan": {"lattice_angstrom": [[11.002, -0.37, -0.187], [-0.37, 11.453, 0.047], [-0.187, 0.047, 10.933]], "sites_fractional": [["O", 0.1716, 0.2806, 0.1448], ["O", 0.4398, 0.6853, 0.1604], ["O", 0.6564, 0.6698, 0.3397], ["O", 0.4376, 0.2602, 0.3159], ["N", 0.9769, 0.7131, 0.9112], ["O", 0.0869, 0.6564, 0.3965], ["Zr", 0.5023, 0.004, 0.1372], ["Zr", 0.9526, 0.6974, 0.2614], ["Zr", 0.7396, 0.4255, 0.6847], ["O", 0.8561, 0.6333, 0.4354], ["Zr", 0.2509, 0.3459, 0.9903], ["O", 0.9686, 0.2987, 0.3576], ["N", 0.956, 0.8679, 0.2941], ["Zr", 0.9928, 0.4914, 0.4609], ["Zr", 0.0249, 0.0671, 0.9337], ["O", 0.3788, 0.1626, 0.0847], ["Zr", 0.2105, 0.8806, 0.0758], ["O", 0.0767, 0.0114, 0.5164], ["N", 0.6109, 0.6301, 0.996], ["O", 0.9721, 0.4691, 0.0332], ["Zr", 0.715, 0.4968, 0.3638], ["Zr", 0.4748, 0.5345, 0.601], ["Zr", 0.2385, 0.1277, 0.218], ["O", 0.7647, 0.8065, 0.8736], ["N", 0.1588, 0.8001, 0.7166], ["N", 0.1143, 0.7125, 0.1564], ["Zr", 0.3749, 0.8676, 0.3801], ["O", 0.4481, 0.1857, 0.6176], ["O", 0.2581, 0.7265, 0.9664], ["N", 0.0905, 0.0273, 0.1372], ["Si", 0.6154, 0.9706, 0.4125], ["O", 0.0579, 0.2464, 0.9404], ["O", 0.6775, 0.3186, 0.3261], ["N", 0.8851, 0.1335, 0.5015], ["Zr", 0.5253, 0.0062, 0.6894], ["N", 0.8195, 0.705, 0.11], ["Zr", 0.3603, 0.0897, 0.9018], ["N", 0.1821, 0.9874, 0.9107], ["O", 0.55, 0.0771, 0.8868], ["Si", 0.3337, 0.2466, 0.6816], ["N", 0.3185, 0.9589, 0.221], ["N", 0.3201, 0.2533, 0.8365], ["O", 0.3, 0.5976, 0.6266], ["Zr", 0.7047, 0.9783, 0.9087], ["Zr", 0.3487, 0.8176, 0.8293], ["Zr", 0.5563, 0.2557, 0.4724], ["Si", 0.9507, 0.9671, 0.1761], ["N", 0.349, 0.989, 0.7406], ["O", 0.4248, 0.6494, 0.835], ["O", 0.4342, 0.4014, 0.0379], ["Zr", 0.9755, 0.7158, 0.721], ["O", 0.8858, 0.3219, 0.7493], ["Zr", 0.6141, 0.6914, 0.8085], ["Zr", 0.1993, 0.7177, 0.5399], ["N", 0.3327, 0.6974, 0.3985], ["N", 0.5405, 0.8548, 0.7921], ["O", 0.3881, 0.9191, 0.9972], ["O", 0.2589, 0.8892, 0.5141], ["O", 0.8645, 0.0527, 0.2511], ["O", 0.8944, 0.5032, 0.2653], ["O", 0.083, 0.3665, 0.5673], ["O", 0.7869, 0.6306, 0.6905], ["Zr", 0.0267, 0.3768, 0.1961], ["Zr", 0.1819, 0.4681, 0.6878], ["O", 0.6427, 0.4679, 0.1779], ["N", 0.0545, 0.5847, 0.6288], ["O", 0.6832, 0.2592, 0.6362], ["Zr", 0.8038, 0.1963, 0.3206], ["O", 0.5818, 0.5007, 0.7434], ["Zr", 0.8337, 0.1551, 0.6823], ["Zr", 0.1101, 0.6046, 0.9925], ["O", 0.8689, 0.2783, 0.1327], ["Zr", 0.6172, 0.7476, 0.1738], ["O", 0.7165, 0.0178, 0.7184], ["O", 0.3409, 0.3822, 0.6278], ["O", 0.8266, 0.4302, 0.5164], ["O", 0.9946, 0.0569, 0.7456], ["Zr", 0.165, 0.9787, 0.6808], ["O", 0.7285, 0.8954, 0.4628], ["N", 0.5547, 0.8998, 0.286], ["Zr", 0.0751, 0.1998, 0.4962], ["N", 0.6456, 0.1138, 0.4139], ["Zr", 0.7564, 0.5319, 0.0529], ["O", 0.7585, 0.4302, 0.9015], ["O", 0.9037, 0.8239, 0.5878], ["O", 0.1348, 0.4629, 0.3285], ["O", 0.8268, 0.1348, 0.9024], ["O", 0.6148, 0.1539, 0.1477], ["Zr", 0.5312, 0.3002, 0.1711], ["Zr", 0.9151, 0.9561, 0.4527], ["Zr", 0.7389, 0.7249, 0.5268], ["Zr", 0.419, 0.5849, 0.0123], ["O", 0.5066, 0.9409, 0.5128], ["Si", 0.8707, 0.7862, 0.9844], ["O", 0.208, 0.1748, 0.6335], ["O", 0.5729, 0.6923, 0.6016], ["N", 0.2415, 0.5108, 0.0976], ["O", 0.6279, 0.8999, 0.0616], ["O", 0.1933, 0.176, 0.3748], ["Zr", 0.232, 0.6075, 0.262], ["O", 0.1792, 0.4738, 0.8693], ["Zr", 0.886, 0.3064, 0.9427], ["N", 0.8949, 0.9316, 0.0272], ["N", 0.5849, 0.4475, 0.4952]]}, "run_times": ["r²SCAN and HSE06 on the channel in our DFT code, 2 runs (3 to 12 atoms): 8 to 30 s each on 16 vCPUs (AMD EPYC, Intel Xeon).", "melt, quench and vibrations of the glass with PET-MAD, 6 runs (104 atoms): 946 to 2,155 s each on 4 vCPUs (AMD EPYC, Intel Xeon).", "r²SCAN relaxation of the glass in our DFT code, 6 runs (104 atoms): 159 to 1,494 s each on 16 vCPUs (AMD EPYC, Intel Xeon).", "levels of the glass in our DFT code, once with HSE06 and twice with dielectric-dependent PBE0, 6 runs (104 atoms): 212 to 431 s each on 16 vCPUs (AMD EPYC).", "melt and quench of the film with PET-MAD, 16 runs (121 atoms): 1,319 to 2,194 s each on 4 vCPUs (AMD EPYC, Intel Xeon).", "relaxation of the sheet on the film with PET-MAD and D3, 16 runs (157 atoms): 412 to 979 s each on 4 vCPUs (AMD EPYC).", "r²SCAN+rVV10 relaxation of the stack in our DFT code, 16 runs (157 atoms): 68 to 267 s each on 16 vCPUs (AMD EPYC, Intel Xeon)."]}